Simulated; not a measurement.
{"formula": "V2O5", "space_group": "P2_1/c", "property": "Seebeck coefficient against doping and temperature", "of": {"carriers": "electrons"}, "method": {"name": "Boltzmann equation at a constant relaxation time, on r²SCAN's bands with spin–orbit coupling and without rVV10", "program": "The DFT code and BoltzTraP2 26.3.1", "known_error": "In our only tests with gaps over 1 eV in r²SCAN, on three oxides and TiCoSb, whose gaps reach 2.2 eV, it fell short of all 14 measured coefficients, typically by a third."}, "notes": ["BoltzTraP2 interpolated the bands from 249 k-points that symmetry leaves distinct, and misses further points near the edges by about 1 meV.", "Each mass is that of one parabolic band with as many electrons and the same conductivity or Seebeck coefficient.", "The values without an axis are for grains of all orientations side by side. In so low a symmetry the axes are the conductivity's principal ones, which are found anew at each doping and temperature.", "While one sign of carrier conducts, the coefficient depends on how the relaxation time changes with energy, and not on its length. The second set of values has scattering in proportion to the density of states, which in doped crystals missed measurements by more, nearly always falling short, and sometimes had the wrong sign.", "Doping only moves the Fermi level in the static crystal's bands, which is crude at 10²¹ per cm³. Phonon drag and polarons are left out, and whether the crystal can be so doped or so heated isn't calculated.", "The remaining notes are on the crystal's structure and ground state.", "In our tests on thirteen oxides of pentavalent V, the gap in r²SCAN was from 13% narrower than the measured one to 30% wider, and more often wider."], "caution": "The crystal's structure or ground state is in some doubt; see the notes after the results.", "values": {"net_doping_per_cm3": [1e+18, 1e+19, 1e+20, 1e+21], "seebeck_coefficient_microvolt_per_K": {"300 K": [-536, -341, -171, -76], "600 K": [-671, -474, -286, -134], "900 K": [-742, -544, -349, -171]}, "seebeck_coefficient_with_scattering_by_density_of_states_microvolt_per_K": {"300 K": [-460, -265, -93, -28], "600 K": [-568, -370, -184, -62], "900 K": [-641, -443, -251, -97]}, "seebeck_coefficient_by_axis_microvolt_per_K": {"best conducting": {"300 K": [-531, -336, -164, -83], "600 K": [-685, -488, -298, -139], "900 K": [-748, -550, -354, -170]}, "second": {"300 K": [-545, -350, -182, -73], "600 K": [-664, -466, -278, -134], "900 K": [-741, -543, -349, -178]}, "third": {"300 K": [-524, -329, -155, -46], "600 K": [-633, -436, -245, -87], "900 K": [-693, -495, -300, -124]}}, "conductivity_over_relaxation_time_1e18_per_ohm_m_s": {"300 K": [0.026, 0.26, 2.5, 22], "600 K": [0.023, 0.23, 2.3, 21], "900 K": [0.021, 0.21, 2.1, 19]}, "conductivity_over_relaxation_time_by_axis_1e18_per_ohm_m_s": {"best conducting": {"300 K": [0.038, 0.37, 3.5, 33], "600 K": [0.032, 0.32, 3.2, 32], "900 K": [0.031, 0.31, 3.1, 29]}, "second": {"300 K": [0.033, 0.33, 3.2, 27], "600 K": [0.032, 0.31, 3.1, 26], "900 K": [0.028, 0.28, 2.7, 25]}, "third": {"300 K": [0.0075, 0.074, 0.68, 4.1], "600 K": [0.0055, 0.055, 0.52, 3.5], "900 K": [0.004, 0.04, 0.38, 2.8]}}, "fermi_level_above_the_conduction_band_bottom_eV": {"300 K": [-0.09, -0.03, 0.05, 0.19], "600 K": [-0.25, -0.13, -0.01, 0.17], "900 K": [-0.45, -0.27, -0.09, 0.13]}, "conductivity_mass_in_electron_masses": {"300 K": [1.1, 1.1, 1.1, 1.3], "600 K": [1.2, 1.2, 1.2, 1.4], "900 K": [1.4, 1.4, 1.4, 1.5]}, "seebeck_mass_in_electron_masses": {"300 K": [1.4, 1.4, 1.6, 2.6], "600 K": [2.0, 2.0, 2.1, 2.6], "900 K": [2.3, 2.3, 2.3, 2.5]}, "highest_power_factor_over_relaxation_time_1e10_W_per_m_K2_s": {"300 K": 13, "600 K": 37, "900 K": 56}, "doping_at_that_power_factor_per_cm3": {"300 K": 1e+21, "600 K": 1e+21, "900 K": 1e+21}, "seebeck_coefficient_at_that_power_factor_microvolt_per_K": {"300 K": -76, "600 K": -134, "900 K": -171}, "with_a_coefficient_of_at_least_100_microvolt_per_K": {"highest_power_factor_over_relaxation_time_1e10_W_per_m_K2_s": {"300 K": 11}, "doping_at_that_power_factor_per_cm3": {"300 K": 5e+20}, "seebeck_coefficient_at_that_power_factor_microvolt_per_K": {"300 K": -101}}, "gap_of_these_bands_eV": 2.45}, "structure": {"cell": {"a": 5.078, "b": 5.363, "c": 7.907, "beta": 114.57}, "sites": [["V", "4e", 0.2901, 0.0352, 0.219], ["O", "2a", 0, 0, 0], ["O", "4e", 0.1864, 0.5587, 0.8712], ["O", "4e", 0.4305, 0.1573, 0.7801]], "relaxed_in": "r²SCAN+rVV10", "starting_structure": "a calculated one from the Alexandria database"}, "ground_state": {"method": "r²SCAN+rVV10", "program": "dft", "energy_above_hull_meV_per_atom": 63, "magnetic_order": "none"}, "notes_on_the_results": {"notes": ["The bands have a gap of 2.45 eV, against a gap of 2.45 eV without spin–orbit coupling.", "Within 0.3 eV of their bottom, the conduction bands have minima at Γ (one valley) and at Γ (one valley, 0.09 eV higher).", "The highest power factor is sought among the dopings of 10¹⁷ to 10²¹ per cm³ that give the coefficient the carriers' own sign, and leave the Fermi level within 0.5 eV of the gap. At 300, 600 and 900 K it is still rising at one of those limits. At 300 K its coefficient is under 100 μV/K in size, so the carriers' own conduction of heat would leave a poor thermoelectric.", "The remaining notes are on the crystal's structure and ground state.", "The crystal lies 63 meV per atom above another structure of this formula, one from our own calculations in space group P4/n.", "Another structure of this formula, a measured one (COD 2020756) in space group Pmmn, lies 49 meV per atom below the crystal."]}, "run_times": {"this_property": ["r²SCAN single point, 2 runs (14 atoms): 7 s (48 k-points) and 15 s (200 k-points) on 4 vCPUs (AMD EPYC).", "r²SCAN single point with band energies (14 atoms, 48 k-points, bands at 120 k-points): 6 s on 16 vCPUs (AMD EPYC).", "r²SCAN single point with band energies (14 atoms, 48 k-points, bands at 20 k-points): 8 s on 4 vCPUs (AMD EPYC).", "r²SCAN+SOC single point with band energies, 3 runs (14 atoms, 48 k-points): from 27 s (bands at 32 k-points) to 98 s (bands at 186 k-points) on 16 vCPUs, summing to 2.6 min.", "BoltzTraP2, band interpolation and Boltzmann transport (14 atoms, 13 bands, 249 irreducible k-points): 7 s on 4 vCPUs (AMD EPYC).", "BoltzTraP2, band interpolation and search for valleys (14 atoms, 13 bands, 249 irreducible k-points): 3 s on 4 vCPUs (AMD EPYC).", "Together these used 46 vCPU-minutes."]}}